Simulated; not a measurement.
{"material": "amorphous Ga₀.₈Ge₀.₂O₁.₆ on Si", "family": "amorphous insulators on silicon, germanium and other cubic channels", "design": {"channel": "Si", "host": "Ga", "guest": "Ge", "share": 0.2, "nitrogen": 0}, "what": "one cell of amorphous Ga₀.₈Ge₀.₂O₁.₆", "formula": "Ga36Ge9O72", "method": "Quenched from the melt with the learned potential PET-MAD, which also gave the vibrations, and relaxed with its cell in r²SCAN (our DFT code). The gap with vibrations is from one snapshot, so its difference from the gap at rest is noisy. A gap is at Γ. It passes over one filled level for every 20 anions, and up to as many empty ones that are spread over fewer than ten atoms. The optical permittivity is from r²SCAN in VASP.", "check_against_measurements": {"summary": "This method failed its check, against internal photoemission from one group on 12 channels and photoemission from seven groups on silicon. Between channels, a change in the insulator's conduction edge over the channel's valence edge was 0.68 eV off (root mean square), where 0.5 was allowed and predicting no change gives 0.70. A change of insulator was 0.69 eV off for electrons, against 0.64, and 0.87 for holes, against 0.92. Without silica, both were about twice as far off as predicting no change. Against internal photoemission, the conduction edges of insulators other than silica lay 0.5 eV too low on silicon, on average, and 0.5 eV too high on germanium. Barriers for holes were 0.7 eV too high on average, and Al₂O₃'s and HfO₂'s on silicon 0.9 to 2.3 eV too high. Nine of the alloy channels weren't compared, SiGe among them. The channel's gap, which the barrier for electrons subtracts, is unchecked, as are the density, the permittivity and the bonds.", "properties": {}}, "caveats": ["By our own rule, a cell is partly crystallised if its cations' strongest Bragg peak is over half a perfect crystal's. Glassy ones have 0.15 to 0.4 of it, and some lie between.", "The hybrid's gaps of these glasses can miss those of real films by about 2 eV either way. Silica's is 9.9 eV against a measured 8.9 (Afanas'ev and Stesmans, 2000)."], "quench_ps": 15.3, "partly_crystallised": false, "density_g_cm3": 4.967, "optical_permittivity_zz": 3.408, "gap_ev": {"r2scan": 2.641, "hse06": 3.79, "dielectric_dependent_pbe0": 4.968, "dielectric_dependent_pbe0_with_vibrations": 4.804}, "cations": {"Ga": {"anions_around": 4.694, "median_bond_angstrom": 1.907}, "Ge": {"anions_around": 4.222, "median_bond_angstrom": 1.774}}, "largest_force_left_ev_angstrom": 0.065, "structure_from_learned_potential": {"lattice_angstrom": [[11.358, 0.0, 0.0], [0.0, 11.358, 0.0], [0.0, 0.0, 11.358]], "sites_fractional": [["O", 0.4167, 0.2233, 0.8859], ["O", 0.3457, 0.1406, 0.118], ["O", 0.3426, 0.6732, 0.387], ["O", 0.4437, 0.7516, 0.613], ["Ga", 0.4098, 0.6854, 0.2215], ["Ga", 0.5817, 0.2664, 0.9225], ["Ga", 0.8651, 0.3311, 0.5055], ["Ga", 0.7526, 0.0162, 0.2933], ["O", 0.9195, 0.4018, 0.6447], ["O", 0.2599, 0.6421, 0.1412], ["O", 0.9917, 0.7891, 0.2894], ["Ga", 0.4021, 0.4904, 0.0244], ["Ge", 0.4572, 0.7612, 0.4558], ["O", 0.1969, 0.8549, 0.0204], ["Ga", 0.0979, 0.6647, 0.7711], ["Ga", 0.2218, 0.1203, 0.3215], ["Ga", 0.1969, 0.1567, 0.6261], ["O", 0.2828, 0.4736, 0.9], ["O", 0.8257, 0.0249, 0.6855], ["Ga", 0.6405, 0.545, 0.1255], ["O", 0.7565, 0.2035, 0.3124], ["Ga", 0.118, 0.3493, 0.3924], ["O", 0.8553, 0.6618, 0.4135], ["Ga", 0.7059, 0.5803, 0.4105], ["O", 0.9522, 0.4196, 0.9312], ["O", 0.6473, 0.6225, 0.9838], ["Ga", 0.8399, 0.7186, 0.2431], ["Ge", 0.2131, 0.4974, 0.1798], ["O", 0.1974, 0.4839, 0.3325], ["O", 0.5684, 0.6146, 0.4866], ["O", 0.7333, 0.2499, 0.5596], ["O", 0.6043, 0.9505, 0.6277], ["O", 0.8687, 0.2188, 0.7798], ["Ga", 0.35, 0.5762, 0.7792], ["O", 0.1121, 0.6958, 0.4994], ["O", 0.1201, 0.9954, 0.3358], ["O", 0.8481, 0.7663, 0.8938], ["O", 0.3767, 0.1469, 0.3385], ["O", 0.359, 0.1703, 0.6381], ["Ga", 0.9105, 0.4439, 0.0926], ["Ga", 0.542, 0.7536, 0.9701], ["Ga", 0.2275, 0.5851, 0.4755], ["O", 0.9375, 0.8569, 0.0792], ["Ge", 0.3005, 0.1888, 0.9809], ["O", 0.1256, 0.4484, 0.5264], ["O", 0.1034, 0.4983, 0.7701], ["O", 0.9355, 0.8859, 0.5053], ["O", 0.5986, 0.1622, 0.7841], ["Ga", 0.5863, 0.8672, 0.1914], ["O", 0.9594, 0.1671, 0.4628], ["Ga", 0.7347, 0.1621, 0.698], ["Ga", 0.5608, 0.9994, 0.472], ["Ge", 0.0759, 0.3981, 0.6598], ["O", 0.417, 0.954, 0.7794], ["O", 0.2497, 0.7079, 0.7908], ["O", 0.0364, 0.9668, 0.8443], ["O", 0.7277, 0.4194, 0.4328], ["O", 0.8153, 0.0478, 0.9479], ["Ga", 0.4847, 0.1566, 0.2068], ["Ga", 0.777, 0.9092, 0.5848], ["O", 0.1626, 0.2712, 0.9813], ["Ga", 0.7967, 0.9001, 0.9925], ["O", 0.9551, 0.3663, 0.372], ["Ga", 0.0677, 0.2159, 0.1009], ["O", 0.8975, 0.6136, 0.1192], ["O", 0.0902, 0.6504, 0.9405], ["O", 0.1216, 0.2347, 0.2577], ["O", 0.7494, 0.7613, 0.6385], ["Ga", 0.445, 0.1087, 0.763], ["O", 0.9683, 0.699, 0.6934], ["O", 0.3133, 0.3968, 0.1258], ["O", 0.7504, 0.8571, 0.2377], ["Ga", 0.1238, 0.4373, 0.9317], ["Ga", 0.4848, 0.5122, 0.5805], ["O", 0.0868, 0.0517, 0.0871], ["O", 0.2178, 0.2321, 0.4669], ["Ga", 0.6929, 0.2802, 0.1798], ["O", 0.1254, 0.2669, 0.7158], ["O", 0.5859, 0.0254, 0.2496], ["O", 0.9049, 0.0504, 0.2487], ["O", 0.4839, 0.551, 0.1643], ["O", 0.4299, 0.9159, 0.4488], ["Ga", 0.6276, 0.5144, 0.8569], ["Ga", 0.0164, 0.9388, 0.2066], ["Ge", 0.1406, 0.9789, 0.9539], ["Ga", 0.9255, 0.21, 0.3023], ["Ga", 0.3945, 0.2266, 0.4862], ["Ga", 0.8515, 0.3834, 0.8065], ["O", 0.5045, 0.5216, 0.7437], ["O", 0.6974, 0.3626, 0.8471], ["O", 0.5477, 0.1585, 0.4836], ["Ge", 0.8255, 0.6969, 0.7527], ["Ga", 0.9118, 0.065, 0.8235], ["O", 0.1343, 0.0192, 0.5975], ["O", 0.7465, 0.4189, 0.1199], ["Ga", 0.9598, 0.7125, 0.0081], ["O", 0.3251, 0.5413, 0.6049], ["O", 0.2476, 0.0719, 0.8947], ["O", 0.4036, 0.6491, 0.9425], ["O", 0.7757, 0.553, 0.7788], ["O", 0.7083, 0.6166, 0.2538], ["Ga", 0.0286, 0.0208, 0.4817], ["Ge", 0.983, 0.75, 0.4444], ["O", 0.4549, 0.801, 0.1103], ["O", 0.5611, 0.2952, 0.2844], ["O", 0.9243, 0.2775, 0.1403], ["Ge", 0.5108, 0.8552, 0.7089], ["O", 0.5318, 0.7618, 0.3146], ["O", 0.6462, 0.8696, 0.0337], ["Ga", 0.2517, 0.7136, 0.9716], ["Ge", 0.6266, 0.2905, 0.435], ["O", 0.5997, 0.2003, 0.074], ["O", 0.5335, 0.4202, 0.9692], ["O", 0.0845, 0.4618, 0.1013], ["O", 0.4927, 0.3655, 0.5028], ["O", 0.7206, 0.9784, 0.4466], ["O", 0.58, 0.7708, 0.8142]]}, "structure_after_r2scan": {"lattice_angstrom": [[11.517, 0.114, -0.124], [0.114, 11.259, 0.151], [-0.124, 0.151, 11.131]], "sites_fractional": [["O", 0.4145, 0.225, 0.8809], ["O", 0.3476, 0.1353, 0.1115], ["O", 0.3393, 0.6798, 0.3815], ["O", 0.4388, 0.7553, 0.608], ["Ga", 0.4103, 0.6873, 0.2176], ["Ga", 0.577, 0.2685, 0.9195], ["Ga", 0.8646, 0.3223, 0.5012], ["Ga", 0.7604, 0.0181, 0.2856], ["O", 0.9156, 0.3969, 0.6427], ["O", 0.2643, 0.6397, 0.1345], ["O", 0.9935, 0.7848, 0.3064], ["Ga", 0.4053, 0.4916, 0.0271], ["Ge", 0.4505, 0.7702, 0.4494], ["O", 0.2042, 0.854, 0.0162], ["Ga", 0.0964, 0.6681, 0.7519], ["Ga", 0.2245, 0.1171, 0.3309], ["Ga", 0.1991, 0.1513, 0.6347], ["O", 0.2817, 0.4789, 0.9027], ["O", 0.8144, 0.0193, 0.6979], ["Ga", 0.6447, 0.5493, 0.1325], ["O", 0.7642, 0.1926, 0.2981], ["Ga", 0.1154, 0.3492, 0.3911], ["O", 0.8563, 0.6602, 0.4257], ["Ga", 0.7078, 0.5842, 0.4173], ["O", 0.9509, 0.4255, 0.9297], ["O", 0.6463, 0.6248, 0.9858], ["Ga", 0.8499, 0.7177, 0.2464], ["Ge", 0.219, 0.4951, 0.1784], ["O", 0.1984, 0.4849, 0.3334], ["O", 0.5689, 0.6146, 0.4858], ["O", 0.7325, 0.2461, 0.5588], ["O", 0.5983, 0.9523, 0.6167], ["O", 0.864, 0.2154, 0.7881], ["Ga", 0.3489, 0.5762, 0.7764], ["O", 0.1129, 0.6921, 0.5224], ["O", 0.1278, 0.99, 0.3437], ["O", 0.8447, 0.7676, 0.8996], ["O", 0.3754, 0.1578, 0.3364], ["O", 0.3594, 0.1657, 0.6412], ["Ga", 0.9123, 0.4428, 0.094], ["Ga", 0.539, 0.7569, 0.9631], ["Ga", 0.226, 0.5857, 0.4733], ["O", 0.9515, 0.8502, 0.0852], ["Ge", 0.2987, 0.1902, 0.973], ["O", 0.1212, 0.4468, 0.5253], ["O", 0.1013, 0.4998, 0.7638], ["O", 0.9345, 0.8887, 0.5162], ["O", 0.5976, 0.1595, 0.7885], ["Ga", 0.5793, 0.8743, 0.1827], ["O", 0.9564, 0.1649, 0.4665], ["Ga", 0.731, 0.1625, 0.7039], ["Ga", 0.5598, 0.0018, 0.4494], ["Ge", 0.0699, 0.3941, 0.6595], ["O", 0.4263, 0.9466, 0.7871], ["O", 0.2452, 0.7087, 0.7801], ["O", 0.0332, 0.967, 0.845], ["O", 0.7258, 0.4186, 0.4291], ["O", 0.8185, 0.0447, 0.9717], ["Ga", 0.481, 0.1633, 0.2043], ["Ga", 0.7713, 0.9131, 0.5851], ["O", 0.1653, 0.2768, 0.9785], ["Ga", 0.7923, 0.8963, 0.0213], ["O", 0.9533, 0.3642, 0.366], ["Ga", 0.075, 0.2162, 0.0986], ["O", 0.9043, 0.6113, 0.1229], ["O", 0.0913, 0.6501, 0.9316], ["O", 0.1233, 0.2326, 0.2597], ["O", 0.7434, 0.7622, 0.6342], ["Ga", 0.4493, 0.1029, 0.7668], ["O", 0.9565, 0.702, 0.6897], ["O", 0.3228, 0.3945, 0.1331], ["O", 0.7573, 0.8644, 0.2097], ["Ga", 0.1219, 0.4482, 0.9303], ["Ga", 0.484, 0.5159, 0.5794], ["O", 0.0933, 0.0507, 0.0871], ["O", 0.2165, 0.2289, 0.471], ["Ga", 0.69, 0.2814, 0.1772], ["O", 0.1238, 0.2623, 0.7196], ["O", 0.5807, 0.0263, 0.2538], ["O", 0.9166, 0.0418, 0.2565], ["O", 0.4894, 0.5527, 0.1679], ["O", 0.4231, 0.9257, 0.4374], ["Ga", 0.627, 0.5171, 0.8579], ["Ga", 0.0273, 0.9329, 0.2121], ["Ge", 0.1421, 0.9802, 0.9514], ["Ga", 0.9293, 0.206, 0.2967], ["Ga", 0.394, 0.2267, 0.4896], ["Ga", 0.8475, 0.3826, 0.8079], ["O", 0.5026, 0.5218, 0.7442], ["O", 0.6943, 0.3617, 0.8453], ["O", 0.5473, 0.1593, 0.485], ["Ge", 0.818, 0.7001, 0.7572], ["Ga", 0.9023, 0.0583, 0.8384], ["O", 0.1402, 0.0129, 0.6036], ["O", 0.7495, 0.421, 0.1242], ["Ga", 0.9653, 0.7103, 0.0056], ["O", 0.3255, 0.5396, 0.6016], ["O", 0.2438, 0.0749, 0.8851], ["O", 0.4047, 0.6521, 0.9354], ["O", 0.7731, 0.5537, 0.7811], ["O", 0.7138, 0.6271, 0.2571], ["Ga", 0.0314, 0.0178, 0.4875], ["Ge", 0.979, 0.7468, 0.4668], ["O", 0.4511, 0.8035, 0.1034], ["O", 0.5652, 0.2978, 0.2851], ["O", 0.9315, 0.2755, 0.1334], ["Ge", 0.5143, 0.8538, 0.7024], ["O", 0.5324, 0.7679, 0.3126], ["O", 0.6338, 0.8795, 0.0219], ["Ga", 0.2511, 0.7126, 0.961], ["Ge", 0.6196, 0.297, 0.442], ["O", 0.595, 0.2004, 0.0749], ["O", 0.5338, 0.4211, 0.9704], ["O", 0.0897, 0.4618, 0.1017], ["O", 0.4893, 0.3675, 0.5065], ["O", 0.7187, 0.9668, 0.4352], ["O", 0.5867, 0.7619, 0.8064]]}, "run_times": ["r²SCAN and HSE06 on the channel's crystal in our DFT code (8 atoms): 26 s on 16 vCPUs (Intel Xeon).", "melt, quench and vibrations of the glass with PET-MAD, 6 runs (117 atoms): 2,057 to 2,194 s each on 4 vCPUs (AMD EPYC).", "r²SCAN relaxation of the glass in our DFT code, 6 runs (117 atoms): 357 to 441 s each on 16 vCPUs (Intel Xeon).", "levels of the glass in our DFT code, once with HSE06 and twice with dielectric-dependent PBE0, 6 runs (117 atoms): 506 to 1,132 s each on 16 vCPUs (Intel Xeon).", "melt and quench of the insulator on the channel with PET-MAD, 10 runs (234 atoms): 721 to 1,698 s each on 16 vCPUs (AMD EPYC, Intel Xeon).", "r²SCAN relaxation of the stack in our DFT code, 10 runs (234 atoms): 121 to 409 s each on 16 vCPUs (AMD EPYC, Intel Xeon)."]}